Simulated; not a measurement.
{"formula": "Nb2O5", "space_group": "I4/mmm", "property": "quasiparticle band gap", "method": {"name": "G₀W₀ from r²SCAN, without phonons or spin–orbit coupling, but for the values that name the coupling", "program": "dft", "known_error": "In our tests on 47 oxides of early transition metals, G₀W₀ from r²SCAN was nearly always too wide: by 0.3 eV on average against ten band gaps, and by 1.2 against 37 edges of absorption. With Ti, V or Cr that is probably partly because our basis is incomplete."}, "notes": ["For the gap with spin–orbit coupling, each band edge is moved as the coupling moves it in r²SCAN.", "Excitons absorb light below this gap: by some tens of meV in a covalent semiconductor, by up to several tenths of an eV in an oxide, and by 1 to 4 eV where molecular ions or separate groups, such as NO₂⁻ or VO₄³⁻, hold them.", "The DFT code gives the quasiparticle levels, and our own scripts extrapolate them in plane waves and k-points and interpolate them onto a denser mesh of k-points.", "Coordinates of k are in the reciprocal axes of the conventional cell.", "The remaining notes are on the crystal's structure and ground state.", "A real form can lie above another if it is made at high pressure or temperature. DFT can also misrank two forms, as r²SCAN puts rutile above anatase, and hcp Co above bcc."], "caution": "The crystal's structure or ground state is in some doubt; see the notes after the results.", "values": {"band_gap_eV": 3.21, "gap_type": "indirect", "valence_top_at": "zone-boundary point k = (0.5, 0, 0.5)", "conduction_bottom_at": "Γ", "least_direct_gap_eV": 3.68, "least_direct_gap_at": "Γ", "numerical_error_eV": 0.07, "quasiparticle_weight_at_valence_top": 0.73, "quasiparticle_weight_at_conduction_bottom": 0.8, "gap_between_the_same_states_in_r²SCAN_eV": 1.98, "gap_between_the_same_states_with_bare_exchange_eV": 12.0, "band_gap_with_spin_orbit_eV": 3.21, "least_direct_gap_with_spin_orbit_eV": 3.68}, "measured": ["Measured on Nb2O5 (amorphous): band gap 3.4 eV.", "Measured on Nb2O5 (orthorhombic T-phase, Pbam): band gap 3.42 eV (powder, UV-vis spectroscopy).", "Measured on Nb2O5 (orthorhombic, Pbam): band gap 3.5 eV."], "structure": {"cell": {"a": 20.457, "c": 3.802}, "sites": [["Nb", "8i", 0.1313, 0, 0], ["Nb", "8i", 0.4003, 0, 0], ["Nb", "16l", 0.1351, 0.2662, 0], ["O", "8h", 0.0698, 0.0698, 0], ["O", "8h", 0.2061, 0.2061, 0], ["O", "8j", 0.0665, 0.5, 0], ["O", "8j", 0.3554, 0.5, 0], ["O", "16l", 0.0693, 0.2099, 0], ["O", "16l", 0.0687, 0.3475, 0], ["O", "16l", 0.2104, 0.3513, 0]], "relaxed_in": "r²SCAN", "starting_structure": "a calculated one from the Materials Project"}, "ground_state": {"method": "r²SCAN", "program": "dft", "energy_above_hull_meV_per_atom": 16, "band_gap_eV": 1.98, "magnetic_order": "none"}, "notes_on_the_results": {"notes": ["On 10 k-points, with the screening and the empty bands cut off at 100 eV, G₀W₀'s gap is an unconverged 2.95 eV. Extrapolating the mesh, from 5 and 10 points, changes that by −0.01 eV. Extrapolating the basis, by runs with harder PAW files and cutoffs of up to 260 eV on a coarser mesh, and by a remainder that is fitted to higher cutoffs in small cells, changes it by +0.26 eV. The numerical error is about ±0.07 eV, mostly from the basis.", "Spin–orbit coupling changes r²SCAN's gap by under 0.02 eV.", "The remaining notes are on the crystal's structure and ground state.", "The crystal lies 16 meV per atom above another structure of this formula, a measured one (COD 1528678) in space group C2/c."]}, "run_times": {"this_property": ["G₀W₀@r²SCAN quasiparticle energies with their ground state, 3 runs (56 atoms): from 28 s (3 k-points, 2,031 bands, 100 eV screening cutoff) to 68 s (3 k-points, 2,168 bands, 105 eV screening cutoff) on 16 vCPUs (AMD EPYC), summing to 2.4 min.", "G₀W₀@r²SCAN quasiparticle energies with their ground state, 3 runs (56 atoms): from 2.0 min (3 k-points, 4,053 bands, 165 eV screening cutoff) to 21 min (3 k-points, 7,798 bands, 260 eV screening cutoff) on 60 vCPUs (Intel Xeon), summing to 26 min.", "r²SCAN single point with band energies (56 atoms, 12 k-points, bands at 5 k-points): 7 s on 16 vCPUs (AMD EPYC).", "r²SCAN+SOC single point with band energies (56 atoms, 12 k-points, with a search for the band edges over many further k-points): 53 s on 16 vCPUs (AMD EPYC).", "Together these used 27 vCPU-hours."]}}